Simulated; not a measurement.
{"material": "amorphous Y₀.₇Zr₀.₃O₁.₆₅ on Si", "family": "amorphous insulators on silicon, germanium and other cubic channels", "design": {"channel": "Si", "host": "Y", "guest": "Zr", "share": 0.3, "nitrogen": 0}, "what": "one cell of amorphous Y₀.₇Zr₀.₃O₁.₆₅", "formula": "Y26Zr11O61", "method": "Quenched from the melt with the learned potential PET-MAD, which also gave the vibrations, and relaxed with its cell in r²SCAN (our DFT code). The gap with vibrations is from one snapshot, so its difference from the gap at rest is noisy. A gap is at Γ. It passes over one filled level for every 20 anions, and up to as many empty ones that are spread over fewer than ten atoms. The optical permittivity is from r²SCAN in VASP.", "check_against_measurements": {"summary": "This method failed its check, against internal photoemission from one group on 12 channels and photoemission from seven groups on silicon. Between channels, a change in the insulator's conduction edge over the channel's valence edge was 0.68 eV off (root mean square), where 0.5 was allowed and predicting no change gives 0.70. A change of insulator was 0.69 eV off for electrons, against 0.64, and 0.87 for holes, against 0.92. Without silica, both were about twice as far off as predicting no change. Against internal photoemission, the conduction edges of insulators other than silica lay 0.5 eV too low on silicon, on average, and 0.5 eV too high on germanium. Barriers for holes were 0.7 eV too high on average, and Al₂O₃'s and HfO₂'s on silicon 0.9 to 2.3 eV too high. Nine of the alloy channels weren't compared, SiGe among them. The channel's gap, which the barrier for electrons subtracts, is unchecked, as are the density, the permittivity and the bonds.", "properties": {}}, "caveats": ["By our own rule, a cell is partly crystallised if its cations' strongest Bragg peak is over half a perfect crystal's. Glassy ones have 0.15 to 0.4 of it, and some lie between.", "The hybrid's gaps of these glasses can miss those of real films by about 2 eV either way. Silica's is 9.9 eV against a measured 8.9 (Afanas'ev and Stesmans, 2000)."], "quench_ps": 14.1, "partly_crystallised": false, "density_g_cm3": 4.947, "optical_permittivity_zz": 3.843, "gap_ev": {"r2scan": 4.43, "hse06": 5.469, "dielectric_dependent_pbe0": 6.312, "dielectric_dependent_pbe0_with_vibrations": 6.124}, "cations": {"Y": {"anions_around": 6.423, "median_bond_angstrom": 2.286}, "Zr": {"anions_around": 5.909, "median_bond_angstrom": 2.095}}, "largest_force_left_ev_angstrom": 0.046, "structure_from_learned_potential": {"lattice_angstrom": [[11.298, 0.0, 0.0], [0.0, 11.298, 0.0], [0.0, 0.0, 11.298]], "sites_fractional": [["O", 0.3103, 0.5286, 0.6698], ["Y", 0.638, 0.8191, 0.5449], ["Y", 0.7005, 0.688, 0.1807], ["Y", 0.8501, 0.4885, 0.9329], ["O", 0.3209, 0.9598, 0.4884], ["O", 0.4747, 0.6973, 0.5445], ["Zr", 0.129, 0.4795, 0.7213], ["Y", 0.5163, 0.5023, 0.0541], ["Y", 0.9368, 0.8557, 0.3936], ["Zr", 0.8674, 0.6503, 0.6421], ["O", 0.2254, 0.5106, 0.428], ["O", 0.6926, 0.2986, 0.3792], ["Y", 0.5353, 0.9242, 0.1859], ["Y", 0.3039, 0.7095, 0.1412], ["O", 0.1535, 0.6008, 0.8511], ["O", 0.6434, 0.8981, 0.3513], ["O", 0.6593, 0.367, 0.6777], ["O", 0.5742, 0.0556, 0.5301], ["Y", 0.8485, 0.9986, 0.7703], ["O", 0.4936, 0.1138, 0.3049], ["Y", 0.038, 0.1589, 0.3977], ["Y", 0.0037, 0.6527, 0.1912], ["O", 0.9864, 0.3664, 0.0093], ["O", 0.109, 0.8139, 0.2296], ["O", 0.8626, 0.7867, 0.2295], ["Zr", 0.833, 0.3263, 0.6435], ["O", 0.6873, 0.8926, 0.7386], ["O", 0.9759, 0.092, 0.1027], ["O", 0.6745, 0.8433, 0.058], ["Y", 0.1631, 0.926, 0.6436], ["O", 0.6404, 0.4941, 0.23], ["O", 0.5407, 0.1355, 0.8566], ["Zr", 0.0364, 0.7484, 0.8895], ["O", 0.3403, 0.5761, 0.0006], ["O", 0.6789, 0.647, 0.3964], ["O", 0.2532, 0.3214, 0.1147], ["Y", 0.5894, 0.1831, 0.684], ["O", 0.145, 0.3475, 0.5965], ["O", 0.5066, 0.4537, 0.4682], ["O", 0.9024, 0.529, 0.3094], ["Zr", 0.4153, 0.1043, 0.4665], ["Y", 0.2625, 0.6775, 0.5348], ["O", 0.9839, 0.6076, 0.0146], ["O", 0.0928, 0.3297, 0.3237], ["O", 0.5014, 0.5998, 0.8298], ["Y", 0.3278, 0.1455, 0.1585], ["O", 0.7825, 0.1545, 0.6675], ["O", 0.1704, 0.5561, 0.1792], ["Y", 0.148, 0.1926, 0.7306], ["O", 0.7846, 0.0663, 0.9452], ["O", 0.4806, 0.0628, 0.0618], ["Zr", 0.9208, 0.2045, 0.9786], ["O", 0.1791, 0.0583, 0.2801], ["O", 0.0888, 0.09, 0.5679], ["O", 0.0489, 0.5981, 0.5978], ["O", 0.0074, 0.8684, 0.754], ["O", 0.2027, 0.7927, 0.9759], ["O", 0.4452, 0.8187, 0.8941], ["Y", 0.7, 0.0922, 0.3672], ["O", 0.6929, 0.0872, 0.1688], ["O", 0.2441, 0.0761, 0.0041], ["O", 0.3356, 0.9079, 0.1857], ["O", 0.1193, 0.826, 0.4727], ["O", 0.9673, 0.8644, 0.0015], ["Y", 0.1236, 0.9568, 0.0835], ["Y", 0.5486, 0.5384, 0.651], ["Y", 0.387, 0.0077, 0.894], ["Zr", 0.2355, 0.8932, 0.3414], ["O", 0.3419, 0.2733, 0.3645], ["Y", 0.8285, 0.9554, 0.1093], ["Zr", 0.6278, 0.1708, 0.0127], ["O", 0.5052, 0.7093, 0.1756], ["Y", 0.4869, 0.6198, 0.3587], ["O", 0.4104, 0.2192, 0.6029], ["Y", 0.0255, 0.4522, 0.4544], ["O", 0.8276, 0.4979, 0.5455], ["Y", 0.5255, 0.3296, 0.2879], ["O", 0.2671, 0.0473, 0.7499], ["O", 0.5306, 0.3063, 0.0895], ["Y", 0.1602, 0.4541, 0.0009], ["O", 0.8841, 0.6608, 0.8168], ["O", 0.4082, 0.4854, 0.232], ["O", 0.7601, 0.3004, 0.9665], ["O", 0.8407, 0.7966, 0.5446], ["O", 0.9854, 0.1485, 0.825], ["O", 0.9367, 0.4234, 0.7536], ["Zr", 0.3369, 0.6811, 0.8439], ["O", 0.1825, 0.3549, 0.835], ["O", 0.8888, 0.034, 0.3587], ["O", 0.9218, 0.2916, 0.4953], ["Y", 0.3311, 0.3807, 0.5347], ["Zr", 0.241, 0.4124, 0.2663], ["Y", 0.6335, 0.7542, 0.8713], ["O", 0.262, 0.7697, 0.706], ["O", 0.6887, 0.6612, 0.6756], ["O", 0.3193, 0.7301, 0.3481], ["O", 0.6912, 0.5918, 0.0037], ["Zr", 0.7455, 0.4779, 0.3783]]}, "structure_after_r2scan": {"lattice_angstrom": [[11.236, 0.071, -0.043], [0.071, 11.155, 0.187], [-0.043, 0.187, 11.495]], "sites_fractional": [["O", 0.316, 0.5206, 0.6642], ["Y", 0.6367, 0.824, 0.5465], ["Y", 0.7013, 0.6838, 0.1787], ["Y", 0.8486, 0.4914, 0.9321], ["O", 0.3207, 0.9538, 0.4849], ["O", 0.4772, 0.6964, 0.5396], ["Zr", 0.142, 0.4835, 0.721], ["Y", 0.5173, 0.5013, 0.0565], ["Y", 0.9308, 0.8466, 0.3917], ["Zr", 0.866, 0.6451, 0.6477], ["O", 0.2266, 0.5113, 0.4281], ["O", 0.6925, 0.2915, 0.3789], ["Y", 0.5353, 0.923, 0.1852], ["Y", 0.3057, 0.7085, 0.1437], ["O", 0.1556, 0.6038, 0.8495], ["O", 0.6453, 0.8932, 0.3497], ["O", 0.6547, 0.3591, 0.6748], ["O", 0.5785, 0.0441, 0.5255], ["Y", 0.8528, 0.9961, 0.7791], ["O", 0.4922, 0.1098, 0.3019], ["Y", 0.0352, 0.1588, 0.404], ["Y", 0.0034, 0.6524, 0.1882], ["O", 0.9862, 0.3665, 0.0085], ["O", 0.1066, 0.8163, 0.2266], ["O", 0.8617, 0.7868, 0.2242], ["Zr", 0.8304, 0.3273, 0.646], ["O", 0.6844, 0.9015, 0.7393], ["O", 0.9733, 0.0906, 0.1022], ["O", 0.6725, 0.8431, 0.0557], ["Y", 0.1657, 0.926, 0.6385], ["O", 0.6439, 0.4882, 0.2293], ["O", 0.5362, 0.1452, 0.8566], ["Zr", 0.0355, 0.7494, 0.8882], ["O", 0.3414, 0.5777, 0.0029], ["O", 0.6828, 0.6409, 0.3871], ["O", 0.2518, 0.3249, 0.1214], ["Y", 0.5941, 0.1664, 0.6824], ["O", 0.1462, 0.3488, 0.6029], ["O", 0.5063, 0.4516, 0.4702], ["O", 0.9071, 0.5313, 0.3127], ["Zr", 0.4166, 0.0987, 0.4629], ["Y", 0.2685, 0.6788, 0.5314], ["O", 0.9855, 0.6086, 0.0139], ["O", 0.0937, 0.3316, 0.3321], ["O", 0.4991, 0.6053, 0.8277], ["Y", 0.3274, 0.1454, 0.1572], ["O", 0.7885, 0.1513, 0.6716], ["O", 0.1709, 0.5577, 0.1774], ["Y", 0.1464, 0.1915, 0.7378], ["O", 0.7795, 0.0711, 0.9448], ["O", 0.4804, 0.0641, 0.0603], ["Zr", 0.9174, 0.2064, 0.9782], ["O", 0.181, 0.0655, 0.2832], ["O", 0.0919, 0.0969, 0.5738], ["O", 0.0495, 0.5987, 0.6002], ["O", 0.0125, 0.8678, 0.7494], ["O", 0.2018, 0.7948, 0.9751], ["O", 0.4465, 0.8248, 0.8979], ["Y", 0.7007, 0.0865, 0.3616], ["O", 0.6923, 0.085, 0.1669], ["O", 0.2415, 0.0843, 0.0018], ["O", 0.3302, 0.9119, 0.1812], ["O", 0.1166, 0.8284, 0.4682], ["O", 0.9639, 0.8724, 0.9891], ["Y", 0.1231, 0.9579, 0.076], ["Y", 0.5451, 0.537, 0.6525], ["Y", 0.387, 0.0148, 0.8966], ["Zr", 0.2314, 0.8953, 0.3369], ["O", 0.3446, 0.2725, 0.3678], ["Y", 0.8263, 0.9534, 0.1044], ["Zr", 0.6252, 0.1733, 0.011], ["O", 0.506, 0.7111, 0.1768], ["Y", 0.4904, 0.6192, 0.3595], ["O", 0.4145, 0.2071, 0.5992], ["Y", 0.0288, 0.4541, 0.4612], ["O", 0.8231, 0.4999, 0.5456], ["Y", 0.5261, 0.3284, 0.2878], ["O", 0.2649, 0.0415, 0.752], ["O", 0.5263, 0.3052, 0.093], ["Y", 0.1598, 0.4559, 0.0019], ["O", 0.8774, 0.6698, 0.8198], ["O", 0.4078, 0.4886, 0.2334], ["O", 0.7562, 0.3069, 0.9686], ["O", 0.8383, 0.792, 0.5457], ["O", 0.9843, 0.1477, 0.8305], ["O", 0.9269, 0.4312, 0.754], ["Zr", 0.3384, 0.6906, 0.8505], ["O", 0.1824, 0.3554, 0.8393], ["O", 0.8905, 0.0303, 0.3663], ["O", 0.9178, 0.2958, 0.4968], ["Y", 0.3338, 0.374, 0.534], ["Zr", 0.2403, 0.4128, 0.27], ["Y", 0.6351, 0.7549, 0.8702], ["O", 0.2694, 0.766, 0.701], ["O", 0.6859, 0.6608, 0.6783], ["O", 0.3214, 0.7317, 0.346], ["O", 0.6899, 0.5928, 0.0036], ["Zr", 0.7508, 0.4713, 0.3792]]}, "run_times": ["r²SCAN and HSE06 on the channel's crystal in our DFT code (8 atoms): 26 s on 16 vCPUs (Intel Xeon).", "melt, quench and vibrations of the glass with PET-MAD, 6 runs (98 atoms): 1,967 to 2,085 s each on 4 vCPUs (AMD EPYC).", "r²SCAN relaxation of the glass in our DFT code, 6 runs (98 atoms): 103 to 769 s each on 16 vCPUs (AMD EPYC, Intel Xeon).", "levels of the glass in our DFT code, once with HSE06 and twice with dielectric-dependent PBE0, 6 runs (98 atoms): 238 to 758 s each on 16 vCPUs (AMD EPYC, Intel Xeon).", "melt and quench of the insulator on the channel with PET-MAD, 10 runs (210 atoms): 757 to 1,905 s each on 16 vCPUs (AMD EPYC, Intel Xeon).", "r²SCAN relaxation of the stack in our DFT code, 10 runs (210 atoms): 91 to 333 s each on 16 vCPUs (AMD EPYC, Intel Xeon)."]}